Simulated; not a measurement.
{"formula": "NiCN2", "space_group": "P6_3/mmc", "property": "band gap", "method": {"name": "HSE06, without phonons or spin–orbit coupling", "program": "dft", "known_error": "In our tests on 44 magnetic insulators of 3d metals, HSE06 missed the measured gap, mostly an edge of absorption, by 0.7 eV on average, and was usually too wide."}, "notes": ["HSE06's band edges were sought on its k-mesh, at points where the ground state's bands lie at or near their edges, and where its own levels pointed to a narrower gap. So a place that symmetry doesn't fix is usually taken from those bands, and is only rough.", "HSE06 can open a false gap in a magnetic chalcogenide, pnictide or intermetallic compound of V, Cr, Fe, Co or Ni that is really a metal, or make a real gap far too wide: in one of our tests three times the measured one.", "Excitations within a partly filled d shell can absorb light far below this gap.", "Coordinates of k are in the reciprocal axes of the conventional cell.", "The remaining notes are on the crystal's structure and ground state.", "A non-collinear magnetic order, of which none was calculated, may be lower.", "r²SCAN can choose the wrong magnetic order, or give one to a crystal that really has none."], "structure": {"cell": {"a": 3.13, "c": 9.236}, "sites": [["Ni", "2a", 0, 0, 0], ["C", "2c", "1/3", "2/3", 0.25], ["N", "4f", "1/3", "2/3", 0.1172]], "relaxed_in": "r²SCAN", "starting_structure": "a measured one from the Crystallography Open Database"}, "values": {"band_gap_eV": 3.32, "gap_type": "indirect", "valence_top_at": "A", "conduction_bottom_at": "near k = (0.22, 0.22, 0.5)", "least_direct_gap_eV": 3.64, "least_direct_gap_at": "near k = (0.14, 0.01, 0.5)"}, "ground_state": {"method": "r²SCAN", "program": "dft", "energy_above_hull_meV_per_atom": 48, "band_gap_eV": 1.73, "magnetic_order": "antiferromagnetic"}, "run_times": {"this_property": ["HSE06 single point with band energies (8 atoms, 147 k-points, bands at 7 k-points, spin-polarised): 21 s on 16 vCPUs (AMD EPYC)."]}}